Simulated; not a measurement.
{"material": "amorphous Nb₂Si₂O₉ on GaN", "family": "amorphous insulators on GaN and silicon carbide", "design": {"channel": "GaN", "host": "Nb", "guest": "Si", "share": 0.5, "nitrogen": 0}, "what": "one periodic stack of amorphous Nb₂Si₂O₉ and GaN(0001), with two interfaces", "formula": "Ga120Nb18H18N120O90Si18", "method": "Quenched from the melt with the learned potential PET-MAD, and partly relaxed in r²SCAN with the channel's inner planes held. The barriers use this stack's line-up, HSE06 edges for the channel, and dielectric-dependent PBE0 edges for the vibrating glass. The channel is two mirrored halves, whose backs are capped with hydrogen and face each other across a gap.", "check_against_measurements": {"summary": "Barriers for holes were compared with 18 photoemission values from three groups, mostly of simple oxides on GaN. A change of insulator within one group's values was 0.63 eV off, against 1.03 eV for predicting no change, but among the metal oxides alone it was hardly better than predicting no change. Barriers for electrons failed the same check (1.6 eV off, no better than no change), and oxynitrides, the interface's own dipole and the other properties are unchecked.", "properties": {"barrier for holes": {"bar": "missed, with an error in a change of 0.63 eV, where 0.5 was allowed and predicting no change gives 1.03", "least_change_taken_as_resolved": "0.65 eV"}}, "failed": {"barrier for electrons": "an error in a change of 1.63 eV, against a bar of 0.50 and 1.60 for predicting no change"}}, "known_limit": "Against 12 measured cases on GaN and SiC, ten of this method's conduction edges were within about 0.8 eV, as often high as low. MgO's was about 3 eV too low, and that of an oxide of Al and Ti 1.5 eV too high. So a change in the barrier for electrons between insulators was no better than predicting none.", "caveats": ["By our own rule, a cell is partly crystallised if its cations' strongest Bragg peak is over half a perfect crystal's. Glassy ones have 0.15 to 0.4 of it, and some lie between.", "The hybrid's gaps of these glasses can miss those of real films by about 2 eV either way. Silica's is 9.9 eV against a measured 8.9 (Afanas'ev and Stesmans, 2000), and MgO's barriers on GaN are 2.3 eV for holes and 0.1 for electrons, against a measured 1.2 and 2.8 (Supardan and colleagues, 2019)."], "against_photoemission": "This very pair wasn't compared. In the check's SiO₂ on GaN, the barrier for holes is within 0.1 eV of the median of 2 series of measurements (whose values span 1.2 eV). This design may miss by another amount.", "quench_ps": 13.8, "partly_crystallised": false, "strongest_bragg_peak_of_the_cations": 0.271, "barriers_ev": {"electrons": 2.488, "holes": 1.053}, "r2scan_gap_at_one_k_point_ev": 2.012, "largest_force_left_ev_angstrom": 0.356, "structure_from_learned_potential": {"lattice_angstrom": [[9.567, 5.524, 0.0], [-9.567, 5.524, 0.0], [0.0, 0.0, 50.463]], "sites_fractional": [["Ga", 0.0018, 0.5062, 0.5566], ["Ga", 0.1731, 0.8369, 0.5548], ["Ga", 0.0036, 0.0036, 0.5569], ["Ga", 0.167, 0.335, 0.5545], ["Ga", 0.3318, 0.6657, 0.5563], ["Ga", 0.3278, 0.1636, 0.5519], ["Ga", 0.4959, 0.4976, 0.5537], ["Ga", 0.6625, 0.8241, 0.5594], ["Ga", 0.4975, 0.0019, 0.5559], ["Ga", 0.6623, 0.3373, 0.5588], ["Ga", 0.8351, 0.6699, 0.5566], ["Ga", 0.8317, 0.1657, 0.5513], ["N", 0.1687, 0.6673, 0.5423], ["N", 0.3353, 0.0002, 0.5409], ["N", 0.1616, 0.1685, 0.5412], ["N", 0.3294, 0.5021, 0.542], ["N", 0.5014, 0.8337, 0.5455], ["N", 0.4975, 0.3312, 0.5427], ["N", 0.6664, 0.6651, 0.5433], ["N", 0.8283, 0.9949, 0.5452], ["N", 0.6674, 0.1715, 0.5444], ["N", 0.8321, 0.501, 0.5447], ["N", 0.0036, 0.837, 0.5441], ["N", 0.9974, 0.3351, 0.544], ["Ga", 0.1674, 0.6668, 0.5043], ["Ga", 0.3332, 0.9992, 0.5034], ["Ga", 0.1655, 0.1666, 0.5035], ["Ga", 0.3327, 0.5007, 0.5039], ["Ga", 0.5003, 0.833, 0.5055], ["Ga", 0.5004, 0.3332, 0.5042], ["Ga", 0.6672, 0.667, 0.5047], ["Ga", 0.8325, 0.9975, 0.5048], ["Ga", 0.6654, 0.1679, 0.5046], ["Ga", 0.833, 0.5001, 0.5054], ["Ga", 0.0009, 0.8339, 0.505], ["Ga", 0.0009, 0.3351, 0.5042], ["N", 0.0, 0.5, 0.4919], ["N", 0.1667, 0.8333, 0.4919], ["N", 0.0, 0.0, 0.4919], ["N", 0.1667, 0.3333, 0.4919], ["N", 0.3333, 0.6667, 0.4919], ["N", 0.3333, 0.1667, 0.4919], ["N", 0.5, 0.5, 0.4919], ["N", 0.6667, 0.8333, 0.4919], ["N", 0.5, 0.0, 0.4919], ["N", 0.6667, 0.3333, 0.4919], ["N", 0.8333, 0.6667, 0.4919], ["N", 0.8333, 0.1667, 0.4919], ["Ga", 0.0, 0.5, 0.4531], ["Ga", 0.1667, 0.8333, 0.4531], ["Ga", 0.0, 0.0, 0.4531], ["Ga", 0.1667, 0.3333, 0.4531], ["Ga", 0.3333, 0.6667, 0.4531], ["Ga", 0.3333, 0.1667, 0.4531], ["Ga", 0.5, 0.5, 0.4531], ["Ga", 0.6667, 0.8333, 0.4531], ["Ga", 0.5, 0.0, 0.4531], ["Ga", 0.6667, 0.3333, 0.4531], ["Ga", 0.8333, 0.6667, 0.4531], ["Ga", 0.8333, 0.1667, 0.4531], ["N", 0.1667, 0.6667, 0.4404], ["N", 0.3333, 1.0, 0.4404], ["N", 0.1667, 0.1667, 0.4404], ["N", 0.3333, 0.5, 0.4404], ["N", 0.5, 0.8333, 0.4404], ["N", 0.5, 0.3333, 0.4404], ["N", 0.6667, 0.6667, 0.4404], ["N", 0.8333, 1.0, 0.4404], ["N", 0.6667, 0.1667, 0.4404], ["N", 0.8333, 0.5, 0.4404], ["N", 0.0, 0.8333, 0.4404], ["N", 1.0, 0.3333, 0.4404], ["Ga", 0.1667, 0.6667, 0.4016], ["Ga", 0.3333, 1.0, 0.4016], ["Ga", 0.1667, 0.1667, 0.4016], ["Ga", 0.3333, 0.5, 0.4016], ["Ga", 0.5, 0.8333, 0.4016], ["Ga", 0.5, 0.3333, 0.4016], ["Ga", 0.6667, 0.6667, 0.4016], ["Ga", 0.8333, 1.0, 0.4016], ["Ga", 0.6667, 0.1667, 0.4016], ["Ga", 0.8333, 0.5, 0.4016], ["Ga", 0.0, 0.8333, 0.4016], ["Ga", 1.0, 0.3333, 0.4016], ["N", 0.0, 0.5, 0.3889], ["N", 0.1667, 0.8333, 0.3889], ["N", 0.0, 0.0, 0.3889], ["N", 0.1667, 0.3333, 0.3889], ["N", 0.3333, 0.6667, 0.3889], ["N", 0.3333, 0.1667, 0.3889], ["N", 0.5, 0.5, 0.3889], ["N", 0.6667, 0.8333, 0.3889], ["N", 0.5, 0.0, 0.3889], ["N", 0.6667, 0.3333, 0.3889], ["N", 0.8333, 0.6667, 0.3889], ["N", 0.8333, 0.1667, 0.3889], ["Ga", 0.0, 0.5, 0.3501], ["Ga", 0.1667, 0.8333, 0.3501], ["Ga", 0.0, 0.0, 0.3501], ["Ga", 0.1667, 0.3333, 0.3501], ["Ga", 0.3333, 0.6667, 0.3501], ["Ga", 0.3333, 0.1667, 0.3501], ["Ga", 0.5, 0.5, 0.3501], ["Ga", 0.6667, 0.8333, 0.3501], ["Ga", 0.5, 0.0, 0.3501], ["Ga", 0.6667, 0.3333, 0.3501], ["Ga", 0.8333, 0.6667, 0.3501], ["Ga", 0.8333, 0.1667, 0.3501], ["N", 0.1667, 0.6667, 0.3375], ["N", 0.3333, 1.0, 0.3375], ["N", 0.1667, 0.1667, 0.3375], ["N", 0.3333, 0.5, 0.3375], ["N", 0.5, 0.8333, 0.3375], ["N", 0.5, 0.3333, 0.3375], ["N", 0.6667, 0.6667, 0.3375], ["N", 0.8333, 1.0, 0.3375], ["N", 0.6667, 0.1667, 0.3375], ["N", 0.8333, 0.5, 0.3375], ["N", 0.0, 0.8333, 0.3375], ["N", 1.0, 0.3333, 0.3375], ["H", 0.3333, 1.0, 0.3172], ["H", 0.1667, 0.1667, 0.3172], ["H", 0.3333, 0.5, 0.3172], ["H", 0.5, 0.8333, 0.3172], ["H", 0.6667, 0.6667, 0.3172], ["H", 0.6667, 0.1667, 0.3172], ["H", 0.8333, 0.5, 0.3172], ["H", 0.0, 0.8333, 0.3172], ["H", 1.0, 0.3333, 0.3172], ["Ga", 0.003, 0.5071, 0.0011], ["Ga", 0.1731, 0.8362, 0.001], ["Ga", 0.9988, 0.0022, 0.001], ["Ga", 0.1704, 0.3313, 0.9982], ["Ga", 0.331, 0.6672, 0.9996], ["Ga", 0.3346, 0.1638, 0.999], ["Ga", 0.5016, 0.5012, 0.9992], ["Ga", 0.6682, 0.8371, 0.0006], ["Ga", 0.5055, 0.0052, 0.0007], ["Ga", 0.6673, 0.3312, 0.0001], ["Ga", 0.8365, 0.665, 0.0067], ["Ga", 0.8329, 0.1695, 0.9999], ["N", 0.1713, 0.6718, 0.0146], ["N", 0.3359, 0.0011, 0.0133], ["N", 0.1688, 0.1653, 0.0129], ["N", 0.3351, 0.501, 0.0114], ["N", 0.4996, 0.833, 0.0121], ["N", 0.4991, 0.334, 0.0113], ["N", 0.6692, 0.668, 0.0128], ["N", 0.8331, 0.0016, 0.013], ["N", 0.6693, 0.1691, 0.0148], ["N", 0.8319, 0.4976, 0.014], ["N", 0.0037, 0.835, 0.012], ["N", 0.0053, 0.3378, 0.0111], ["Ga", 0.1679, 0.6676, 0.0522], ["Ga", 0.3344, 0.0008, 0.0516], ["Ga", 0.1679, 0.1673, 0.0513], ["Ga", 0.3329, 0.4999, 0.0507], ["Ga", 0.4992, 0.8334, 0.0511], ["Ga", 0.4997, 0.333, 0.0507], ["Ga", 0.6652, 0.6666, 0.0521], ["Ga", 0.833, 0.0007, 0.0516], ["Ga", 0.6671, 0.1668, 0.0521], ["Ga", 0.8328, 0.4975, 0.0525], ["Ga", 0.0024, 0.8353, 0.0521], ["Ga", 0.001, 0.3335, 0.0506], ["N", 0.0, 0.5, 0.0642], ["N", 0.1667, 0.8333, 0.0642], ["N", 0.0, 0.0, 0.0642], ["N", 0.1667, 0.3333, 0.0642], ["N", 0.3333, 0.6667, 0.0642], ["N", 0.3333, 0.1667, 0.0642], ["N", 0.5, 0.5, 0.0642], ["N", 0.6667, 0.8333, 0.0642], ["N", 0.5, 0.0, 0.0642], ["N", 0.6667, 0.3333, 0.0642], ["N", 0.8333, 0.6667, 0.0642], ["N", 0.8333, 0.1667, 0.0642], ["Ga", 0.0, 0.5, 0.1029], ["Ga", 0.1667, 0.8333, 0.1029], ["Ga", 0.0, 0.0, 0.1029], ["Ga", 0.1667, 0.3333, 0.1029], ["Ga", 0.3333, 0.6667, 0.1029], ["Ga", 0.3333, 0.1667, 0.1029], ["Ga", 0.5, 0.5, 0.1029], ["Ga", 0.6667, 0.8333, 0.1029], ["Ga", 0.5, 0.0, 0.1029], ["Ga", 0.6667, 0.3333, 0.1029], ["Ga", 0.8333, 0.6667, 0.1029], ["Ga", 0.8333, 0.1667, 0.1029], ["N", 0.1667, 0.6667, 0.1156], ["N", 0.3333, 1.0, 0.1156], ["N", 0.1667, 0.1667, 0.1156], ["N", 0.3333, 0.5, 0.1156], ["N", 0.5, 0.8333, 0.1156], ["N", 0.5, 0.3333, 0.1156], ["N", 0.6667, 0.6667, 0.1156], ["N", 0.8333, 1.0, 0.1156], ["N", 0.6667, 0.1667, 0.1156], ["N", 0.8333, 0.5, 0.1156], ["N", 0.0, 0.8333, 0.1156], ["N", 1.0, 0.3333, 0.1156], ["Ga", 0.1667, 0.6667, 0.1544], ["Ga", 0.3333, 1.0, 0.1544], ["Ga", 0.1667, 0.1667, 0.1544], ["Ga", 0.3333, 0.5, 0.1544], ["Ga", 0.5, 0.8333, 0.1544], ["Ga", 0.5, 0.3333, 0.1544], ["Ga", 0.6667, 0.6667, 0.1544], ["Ga", 0.8333, 1.0, 0.1544], ["Ga", 0.6667, 0.1667, 0.1544], ["Ga", 0.8333, 0.5, 0.1544], ["Ga", 0.0, 0.8333, 0.1544], ["Ga", 1.0, 0.3333, 0.1544], ["N", 0.0, 0.5, 0.1671], ["N", 0.1667, 0.8333, 0.1671], ["N", 0.0, 0.0, 0.1671], ["N", 0.1667, 0.3333, 0.1671], ["N", 0.3333, 0.6667, 0.1671], ["N", 0.3333, 0.1667, 0.1671], ["N", 0.5, 0.5, 0.1671], ["N", 0.6667, 0.8333, 0.1671], ["N", 0.5, 0.0, 0.1671], ["N", 0.6667, 0.3333, 0.1671], ["N", 0.8333, 0.6667, 0.1671], ["N", 0.8333, 0.1667, 0.1671], ["Ga", 0.0, 0.5, 0.2059], ["Ga", 0.1667, 0.8333, 0.2059], ["Ga", 0.0, 0.0, 0.2059], ["Ga", 0.1667, 0.3333, 0.2059], ["Ga", 0.3333, 0.6667, 0.2059], ["Ga", 0.3333, 0.1667, 0.2059], ["Ga", 0.5, 0.5, 0.2059], ["Ga", 0.6667, 0.8333, 0.2059], ["Ga", 0.5, 0.0, 0.2059], ["Ga", 0.6667, 0.3333, 0.2059], ["Ga", 0.8333, 0.6667, 0.2059], ["Ga", 0.8333, 0.1667, 0.2059], ["N", 0.1667, 0.6667, 0.2186], ["N", 0.3333, 1.0, 0.2186], ["N", 0.1667, 0.1667, 0.2186], ["N", 0.3333, 0.5, 0.2186], ["N", 0.5, 0.8333, 0.2186], ["N", 0.5, 0.3333, 0.2186], ["N", 0.6667, 0.6667, 0.2186], ["N", 0.8333, 1.0, 0.2186], ["N", 0.6667, 0.1667, 0.2186], ["N", 0.8333, 0.5, 0.2186], ["N", 0.0, 0.8333, 0.2186], ["N", 1.0, 0.3333, 0.2186], ["H", 0.3333, 1.0, 0.2388], ["H", 0.1667, 0.1667, 0.2388], ["H", 0.3333, 0.5, 0.2388], ["H", 0.5, 0.8333, 0.2388], ["H", 0.6667, 0.6667, 0.2388], ["H", 0.6667, 0.1667, 0.2388], ["H", 0.8333, 0.5, 0.2388], ["H", 0.0, 0.8333, 0.2388], ["H", 1.0, 0.3333, 0.2388], ["Si", 0.1789, 0.6751, 0.6041], ["O", 0.3929, 0.0306, 0.7001], ["O", 0.0116, 0.0896, 0.8612], ["O", 0.5812, 0.9241, 0.7927], ["Si", 0.7716, 0.0304, 0.6987], ["O", 0.1485, 0.8401, 0.8444], ["O", 0.3932, 0.9749, 0.8122], ["O", 0.685, 0.3232, 0.9648], ["O", 0.8113, 0.1647, 0.877], ["O", 0.2365, 0.1289, 0.788], ["O", 0.5722, 0.392, 0.8495], ["Nb", 0.2372, 0.6889, 0.6997], ["O", 0.1486, 0.8657, 0.7872], ["O", 0.0254, 0.9628, 0.8152], ["Si", 0.5936, 0.6766, 0.9477], ["O", 0.7973, 0.8441, 0.878], ["Nb", 0.3329, 0.0131, 0.7322], ["O", 0.5874, 0.9501, 0.6483], ["Nb", 0.7524, 0.7304, 0.6207], ["O", 0.5228, 0.046, 0.9656], ["O", 0.8462, 0.7122, 0.5923], ["O", 0.6548, 0.8686, 0.6913], ["O", 0.6641, 0.1698, 0.9222], ["Nb", 0.0652, 0.7888, 0.6529], ["O", 0.2396, 0.4001, 0.7492], ["Nb", 0.552, 0.0377, 0.8955], ["O", 0.7897, 0.1948, 0.6291], ["O", 0.1895, 0.4771, 0.8034], ["O", 0.7297, 0.1578, 0.8221], ["O", 0.3122, 0.1259, 0.9627], ["Si", 0.97, 0.0086, 0.6605], ["O", 0.6029, 0.5269, 0.6265], ["Nb", 0.2974, 0.276, 0.7641], ["O", 0.4425, 0.9972, 0.7605], ["O", 0.1745, 0.0135, 0.9245], ["Si", 0.171, 0.6024, 0.79], ["O", 0.5243, 0.5319, 0.9624], ["O", 0.1666, 0.9453, 0.6288], ["O", 0.2999, 0.4367, 0.6361], ["Si", 0.1186, 0.5675, 0.8981], ["O", 0.2251, 0.827, 0.5897], ["O", 0.9159, 0.0675, 0.6837], ["O", 0.3164, 0.6517, 0.5961], ["Nb", 0.9907, 0.2386, 0.8804], ["O", 0.3913, 0.7318, 0.6777], ["O", 0.097, 0.7128, 0.6847], ["Si", 0.3842, 0.7166, 0.8694], ["O", 0.3105, 0.1506, 0.8384], ["O", 0.7703, 0.9455, 0.825], ["O", 0.2587, 0.1005, 0.5854], ["Si", 0.5747, 0.3638, 0.6216], ["O", 0.092, 0.3725, 0.8519], ["Nb", 0.1134, 0.1299, 0.9417], ["O", 0.123, 0.6616, 0.923], ["O", 0.6238, 0.6862, 0.9172], ["Si", 0.2939, 0.0017, 0.9416], ["O", 0.4896, 0.0406, 0.5907], ["Si", 0.6516, 0.7961, 0.8918], ["O", 0.8029, 0.1619, 0.9647], ["Nb", 0.4264, 0.5715, 0.6177], ["O", 0.5253, 0.7063, 0.8714], ["O", 0.726, 0.1408, 0.6878], ["O", 0.2856, 0.7957, 0.728], ["O", 0.0406, 0.5473, 0.5916], ["Si", 0.1617, 0.681, 0.9535], ["O", 0.1051, 0.5428, 0.7613], ["Si", 0.2277, 0.4747, 0.8342], ["O", 0.1662, 0.6995, 0.6349], ["O", 0.3726, 0.211, 0.739], ["O", 0.8458, 0.9009, 0.6401], ["O", 0.3943, 0.9946, 0.9193], ["Nb", 0.3541, 0.0371, 0.6136], ["O", 0.639, 0.3194, 0.646], ["Nb", 0.6684, 0.2762, 0.8375], ["O", 0.7992, 0.0354, 0.7302], ["O", 0.215, 0.8528, 0.9612], ["O", 0.434, 0.3949, 0.7873], ["O", 0.1835, 0.2923, 0.9631], ["O", 0.1626, 0.3175, 0.591], ["O", 0.0846, 0.143, 0.6434], ["O", 0.0621, 0.618, 0.8096], ["O", 0.0311, 0.1623, 0.9133], ["Nb", 0.4341, 0.3284, 0.8251], ["O", 0.9677, 0.2919, 0.7418], ["Nb", 0.9857, 0.6404, 0.8417], ["O", 0.4257, 0.8777, 0.8727], ["O", 0.0067, 0.04, 0.5928], ["Nb", 0.6609, 0.1533, 0.6523], ["O", 0.6454, 0.7741, 0.5954], ["O", 0.0349, 0.4022, 0.9029], ["O", 0.446, 0.0575, 0.6436], ["Nb", 0.166, 0.1774, 0.6096], ["O", 0.0466, 0.6106, 0.8746], ["O", 0.4417, 0.483, 0.588], ["Si", 0.9127, 0.1344, 0.752], ["O", 0.4022, 0.2456, 0.6207], ["O", 0.1524, 0.5044, 0.7123], ["Nb", 0.2239, 0.9747, 0.8188], ["Nb", 0.9002, 0.9213, 0.8438], ["O", 0.8697, 0.8141, 0.7669], ["O", 0.8364, 0.4448, 0.8405], ["Si", 0.6719, 0.1774, 0.954], ["Si", 0.5507, 0.8177, 0.6657], ["O", 0.1358, 0.9375, 0.736], ["O", 0.6321, 0.9206, 0.9044], ["O", 0.3395, 0.4232, 0.8368], ["O", 0.0512, 0.1179, 0.7564], ["O", 0.0171, 0.5956, 0.9697], ["O", 0.9854, 0.9991, 0.9646], ["O", 0.8421, 0.1062, 0.781], ["O", 0.2995, 0.6393, 0.8427], ["O", 0.5597, 0.7059, 0.6453], ["O", 0.8863, 0.6837, 0.6423], ["O", 0.5731, 0.1626, 0.8683], ["Si", 0.4305, 0.9079, 0.7868], ["Si", 0.7301, 0.0359, 0.8045], ["O", 0.6461, 0.3653, 0.5935], ["O", 0.8784, 0.7247, 0.842], ["O", 0.2868, 0.6562, 0.9638], ["O", 0.6545, 0.8148, 0.9642], ["O", 0.038, 0.9214, 0.673], ["Si", 0.1165, 0.4332, 0.7417], ["Nb", 0.0435, 0.9373, 0.7688], ["O", 0.2824, 0.6197, 0.8932], ["O", 0.5627, 0.2647, 0.8086], ["O", 0.3195, 0.7423, 0.7857]]}, "structure_after_r2scan": {"lattice_angstrom": [[9.567, 5.524, 0.0], [-9.567, 5.524, 0.0], [0.0, 0.0, 50.463]], "sites_fractional": [["Ga", 0.0006, 0.5026, 0.5562], ["Ga", 0.172, 0.8335, 0.5549], ["Ga", 0.0051, 0.0032, 0.558], ["Ga", 0.1663, 0.333, 0.5547], ["Ga", 0.3316, 0.6631, 0.5565], ["Ga", 0.3269, 0.161, 0.5525], ["Ga", 0.4962, 0.495, 0.5534], ["Ga", 0.6629, 0.8216, 0.5598], ["Ga", 0.4968, 0.9995, 0.5562], ["Ga", 0.6615, 0.3342, 0.5577], ["Ga", 0.8343, 0.6675, 0.5567], ["Ga", 0.8312, 0.1637, 0.5528], ["N", 0.1686, 0.6649, 0.5421], ["N", 0.334, 0.9978, 0.5411], ["N", 0.1618, 0.167, 0.5413], ["N", 0.3294, 0.5004, 0.542], ["N", 0.5013, 0.8316, 0.5455], ["N", 0.4957, 0.3282, 0.5422], ["N", 0.666, 0.6629, 0.5431], ["N", 0.8289, 0.9935, 0.5456], ["N", 0.6668, 0.1684, 0.5443], ["N", 0.8318, 0.4992, 0.5443], ["N", 0.0033, 0.8357, 0.5443], ["N", 0.9964, 0.3322, 0.5438], ["Ga", 0.1675, 0.6666, 0.5043], ["Ga", 0.3332, 0.9992, 0.5036], ["Ga", 0.1656, 0.1665, 0.5038], ["Ga", 0.3325, 0.5005, 0.504], ["Ga", 0.5003, 0.8327, 0.5058], ["Ga", 0.4997, 0.3326, 0.5041], ["Ga", 0.6672, 0.6668, 0.5048], ["Ga", 0.8326, 0.9975, 0.5054], ["Ga", 0.6657, 0.1674, 0.5048], ["Ga", 0.833, 0.5002, 0.5053], ["Ga", 0.0009, 0.8341, 0.5053], ["Ga", 0.0004, 0.3343, 0.5045], ["N", 0.0, 0.5, 0.4919], ["N", 0.1667, 0.8333, 0.4919], ["N", 0.0, 0.0, 0.4919], ["N", 0.1667, 0.3333, 0.4919], ["N", 0.3333, 0.6667, 0.4919], ["N", 0.3333, 0.1667, 0.4919], ["N", 0.5, 0.5, 0.4919], ["N", 0.6667, 0.8333, 0.4919], ["N", 0.5, 0.0, 0.4919], ["N", 0.6667, 0.3333, 0.4919], ["N", 0.8333, 0.6667, 0.4919], ["N", 0.8333, 0.1667, 0.4919], ["Ga", 0.0, 0.5, 0.4531], ["Ga", 0.1667, 0.8333, 0.4531], ["Ga", 0.0, 0.0, 0.4531], ["Ga", 0.1667, 0.3333, 0.4531], ["Ga", 0.3333, 0.6667, 0.4531], ["Ga", 0.3333, 0.1667, 0.4531], ["Ga", 0.5, 0.5, 0.4531], ["Ga", 0.6667, 0.8333, 0.4531], ["Ga", 0.5, 0.0, 0.4531], ["Ga", 0.6667, 0.3333, 0.4531], ["Ga", 0.8333, 0.6667, 0.4531], ["Ga", 0.8333, 0.1667, 0.4531], ["N", 0.1667, 0.6667, 0.4404], ["N", 0.3333, 1.0, 0.4404], ["N", 0.1667, 0.1667, 0.4404], ["N", 0.3333, 0.5, 0.4404], ["N", 0.5, 0.8333, 0.4404], ["N", 0.5, 0.3333, 0.4404], ["N", 0.6667, 0.6667, 0.4404], ["N", 0.8333, 1.0, 0.4404], ["N", 0.6667, 0.1667, 0.4404], ["N", 0.8333, 0.5, 0.4404], ["N", 0.0, 0.8333, 0.4404], ["N", 1.0, 0.3333, 0.4404], ["Ga", 0.1667, 0.6667, 0.4016], ["Ga", 0.3333, 1.0, 0.4016], ["Ga", 0.1667, 0.1667, 0.4016], ["Ga", 0.3333, 0.5, 0.4016], ["Ga", 0.5, 0.8333, 0.4016], ["Ga", 0.5, 0.3333, 0.4016], ["Ga", 0.6667, 0.6667, 0.4016], ["Ga", 0.8333, 1.0, 0.4016], ["Ga", 0.6667, 0.1667, 0.4016], ["Ga", 0.8333, 0.5, 0.4016], ["Ga", 0.0, 0.8333, 0.4016], ["Ga", 1.0, 0.3333, 0.4016], ["N", 0.0, 0.5, 0.3889], ["N", 0.1667, 0.8333, 0.3889], ["N", 0.0, 0.0, 0.3889], ["N", 0.1667, 0.3333, 0.3889], ["N", 0.3333, 0.6667, 0.3889], ["N", 0.3333, 0.1667, 0.3889], ["N", 0.5, 0.5, 0.3889], ["N", 0.6667, 0.8333, 0.3889], ["N", 0.5, 0.0, 0.3889], ["N", 0.6667, 0.3333, 0.3889], ["N", 0.8333, 0.6667, 0.3889], ["N", 0.8333, 0.1667, 0.3889], ["Ga", 0.0, 0.5, 0.3501], ["Ga", 0.1667, 0.8333, 0.3501], ["Ga", 0.0, 0.0, 0.3501], ["Ga", 0.1667, 0.3333, 0.3501], ["Ga", 0.3333, 0.6667, 0.3501], ["Ga", 0.3333, 0.1667, 0.3501], ["Ga", 0.5, 0.5, 0.3501], ["Ga", 0.6667, 0.8333, 0.3501], ["Ga", 0.5, 0.0, 0.3501], ["Ga", 0.6667, 0.3333, 0.3501], ["Ga", 0.8333, 0.6667, 0.3501], ["Ga", 0.8333, 0.1667, 0.3501], ["N", 0.1667, 0.6667, 0.3375], ["N", 0.3333, 1.0, 0.3375], ["N", 0.1667, 0.1667, 0.3375], ["N", 0.3333, 0.5, 0.3375], ["N", 0.5, 0.8333, 0.3375], ["N", 0.5, 0.3333, 0.3375], ["N", 0.6667, 0.6667, 0.3375], ["N", 0.8333, 1.0, 0.3375], ["N", 0.6667, 0.1667, 0.3375], ["N", 0.8333, 0.5, 0.3375], ["N", 0.0, 0.8333, 0.3375], ["N", 1.0, 0.3333, 0.3375], ["H", 0.3333, 1.0, 0.3172], ["H", 0.1667, 0.1667, 0.3172], ["H", 0.3333, 0.5, 0.3172], ["H", 0.5, 0.8333, 0.3172], ["H", 0.6667, 0.6667, 0.3172], ["H", 0.6667, 0.1667, 0.3172], ["H", 0.8333, 0.5, 0.3172], ["H", 0.0, 0.8333, 0.3172], ["H", 1.0, 0.3333, 0.3172], ["Ga", 0.0032, 0.5061, 0.9999], ["Ga", 0.1734, 0.8382, 0.0007], ["Ga", 0.9975, 0.0031, 0.0008], ["Ga", 0.1692, 0.3313, 0.9981], ["Ga", 0.3316, 0.6688, 0.9996], ["Ga", 0.3334, 0.1636, 0.9989], ["Ga", 0.5002, 0.5014, 0.9992], ["Ga", 0.6674, 0.8378, 0.0008], ["Ga", 0.5063, 0.0047, 0.0006], ["Ga", 0.6661, 0.3303, 0.9996], ["Ga", 0.8355, 0.6661, 0.006], ["Ga", 0.833, 0.1702, 0.9996], ["N", 0.1693, 0.6721, 0.0141], ["N", 0.3368, 0.0017, 0.0132], ["N", 0.1681, 0.1655, 0.0129], ["N", 0.3338, 0.5013, 0.0115], ["N", 0.4994, 0.8329, 0.0127], ["N", 0.4987, 0.3344, 0.0113], ["N", 0.6686, 0.6682, 0.0129], ["N", 0.8322, 0.0024, 0.0132], ["N", 0.6696, 0.1698, 0.0148], ["N", 0.8327, 0.4986, 0.0131], ["N", 0.0033, 0.8358, 0.0119], ["N", 0.005, 0.3382, 0.0113], ["Ga", 0.1674, 0.6674, 0.0518], ["Ga", 0.3346, 0.0008, 0.0514], ["Ga", 0.1677, 0.1674, 0.0511], ["Ga", 0.3326, 0.4999, 0.0506], ["Ga", 0.4991, 0.8334, 0.0512], ["Ga", 0.4996, 0.333, 0.0506], ["Ga", 0.6652, 0.6667, 0.052], ["Ga", 0.8328, 0.001, 0.0515], ["Ga", 0.6671, 0.1668, 0.052], ["Ga", 0.833, 0.4975, 0.052], ["Ga", 0.0023, 0.8354, 0.0519], ["Ga", 0.0009, 0.3337, 0.0505], ["N", 0.0, 0.5, 0.0642], ["N", 0.1667, 0.8333, 0.0642], ["N", 0.0, 0.0, 0.0642], ["N", 0.1667, 0.3333, 0.0642], ["N", 0.3333, 0.6667, 0.0642], ["N", 0.3333, 0.1667, 0.0642], ["N", 0.5, 0.5, 0.0642], ["N", 0.6667, 0.8333, 0.0642], ["N", 0.5, 0.0, 0.0642], ["N", 0.6667, 0.3333, 0.0642], ["N", 0.8333, 0.6667, 0.0642], ["N", 0.8333, 0.1667, 0.0642], ["Ga", 0.0, 0.5, 0.1029], ["Ga", 0.1667, 0.8333, 0.1029], ["Ga", 0.0, 0.0, 0.1029], ["Ga", 0.1667, 0.3333, 0.1029], ["Ga", 0.3333, 0.6667, 0.1029], ["Ga", 0.3333, 0.1667, 0.1029], ["Ga", 0.5, 0.5, 0.1029], ["Ga", 0.6667, 0.8333, 0.1029], ["Ga", 0.5, 0.0, 0.1029], ["Ga", 0.6667, 0.3333, 0.1029], ["Ga", 0.8333, 0.6667, 0.1029], ["Ga", 0.8333, 0.1667, 0.1029], ["N", 0.1667, 0.6667, 0.1156], ["N", 0.3333, 1.0, 0.1156], ["N", 0.1667, 0.1667, 0.1156], ["N", 0.3333, 0.5, 0.1156], ["N", 0.5, 0.8333, 0.1156], ["N", 0.5, 0.3333, 0.1156], ["N", 0.6667, 0.6667, 0.1156], ["N", 0.8333, 1.0, 0.1156], ["N", 0.6667, 0.1667, 0.1156], ["N", 0.8333, 0.5, 0.1156], ["N", 0.0, 0.8333, 0.1156], ["N", 1.0, 0.3333, 0.1156], ["Ga", 0.1667, 0.6667, 0.1544], ["Ga", 0.3333, 1.0, 0.1544], ["Ga", 0.1667, 0.1667, 0.1544], ["Ga", 0.3333, 0.5, 0.1544], ["Ga", 0.5, 0.8333, 0.1544], ["Ga", 0.5, 0.3333, 0.1544], ["Ga", 0.6667, 0.6667, 0.1544], ["Ga", 0.8333, 1.0, 0.1544], ["Ga", 0.6667, 0.1667, 0.1544], ["Ga", 0.8333, 0.5, 0.1544], ["Ga", 0.0, 0.8333, 0.1544], ["Ga", 1.0, 0.3333, 0.1544], ["N", 0.0, 0.5, 0.1671], ["N", 0.1667, 0.8333, 0.1671], ["N", 0.0, 0.0, 0.1671], ["N", 0.1667, 0.3333, 0.1671], ["N", 0.3333, 0.6667, 0.1671], ["N", 0.3333, 0.1667, 0.1671], ["N", 0.5, 0.5, 0.1671], ["N", 0.6667, 0.8333, 0.1671], ["N", 0.5, 0.0, 0.1671], ["N", 0.6667, 0.3333, 0.1671], ["N", 0.8333, 0.6667, 0.1671], ["N", 0.8333, 0.1667, 0.1671], ["Ga", 0.0, 0.5, 0.2059], ["Ga", 0.1667, 0.8333, 0.2059], ["Ga", 0.0, 0.0, 0.2059], ["Ga", 0.1667, 0.3333, 0.2059], ["Ga", 0.3333, 0.6667, 0.2059], ["Ga", 0.3333, 0.1667, 0.2059], ["Ga", 0.5, 0.5, 0.2059], ["Ga", 0.6667, 0.8333, 0.2059], ["Ga", 0.5, 0.0, 0.2059], ["Ga", 0.6667, 0.3333, 0.2059], ["Ga", 0.8333, 0.6667, 0.2059], ["Ga", 0.8333, 0.1667, 0.2059], ["N", 0.1667, 0.6667, 0.2186], ["N", 0.3333, 1.0, 0.2186], ["N", 0.1667, 0.1667, 0.2186], ["N", 0.3333, 0.5, 0.2186], ["N", 0.5, 0.8333, 0.2186], ["N", 0.5, 0.3333, 0.2186], ["N", 0.6667, 0.6667, 0.2186], ["N", 0.8333, 1.0, 0.2186], ["N", 0.6667, 0.1667, 0.2186], ["N", 0.8333, 0.5, 0.2186], ["N", 0.0, 0.8333, 0.2186], ["N", 1.0, 0.3333, 0.2186], ["H", 0.3333, 1.0, 0.2388], ["H", 0.1667, 0.1667, 0.2388], ["H", 0.3333, 0.5, 0.2388], ["H", 0.5, 0.8333, 0.2388], ["H", 0.6667, 0.6667, 0.2388], ["H", 0.6667, 0.1667, 0.2388], ["H", 0.8333, 0.5, 0.2388], ["H", 0.0, 0.8333, 0.2388], ["H", 1.0, 0.3333, 0.2388], ["Si", 0.1764, 0.6656, 0.6038], ["O", 0.4495, 0.0375, 0.6983], ["O", 0.9467, 0.0867, 0.8647], ["O", 0.5736, 0.9109, 0.7991], ["Si", 0.7659, 0.0249, 0.6951], ["O", 0.1797, 0.8377, 0.8388], ["O", 0.3791, 0.9839, 0.8004], ["O", 0.6753, 0.3145, 0.9644], ["O", 0.8404, 0.2656, 0.8721], ["O", 0.238, 0.1466, 0.7867], ["O", 0.6026, 0.3868, 0.853], ["Nb", 0.237, 0.6604, 0.6976], ["O", 0.0949, 0.8722, 0.7878], ["O", 0.0682, 0.0018, 0.8322], ["Si", 0.5841, 0.6776, 0.9481], ["O", 0.8076, 0.8297, 0.882], ["Nb", 0.3753, 0.0059, 0.7293], ["O", 0.5782, 0.9324, 0.6428], ["Nb", 0.7506, 0.7207, 0.6211], ["O", 0.5325, 0.0355, 0.9656], ["O", 0.8443, 0.7033, 0.5924], ["O", 0.6453, 0.8645, 0.688], ["O", 0.6613, 0.1647, 0.9219], ["Nb", 0.0579, 0.7674, 0.6538], ["O", 0.2532, 0.3715, 0.7493], ["Nb", 0.5355, 0.0274, 0.8968], ["O", 0.7715, 0.1732, 0.6189], ["O", 0.2049, 0.4701, 0.8038], ["O", 0.75, 0.1458, 0.825], ["O", 0.3078, 0.1234, 0.9632], ["Si", 0.9716, 0.9951, 0.6609], ["O", 0.5972, 0.5148, 0.626], ["Nb", 0.3491, 0.2831, 0.7646], ["O", 0.4809, 0.9723, 0.7556], ["O", 0.1595, 0.0164, 0.9245], ["Si", 0.1819, 0.5892, 0.789], ["O", 0.518, 0.5331, 0.9627], ["O", 0.1606, 0.9248, 0.6293], ["O", 0.2962, 0.4167, 0.6348], ["Si", 0.1405, 0.5787, 0.8978], ["O", 0.2224, 0.8179, 0.5895], ["O", 0.915, 0.0458, 0.6851], ["O", 0.3143, 0.6431, 0.5958], ["Nb", 0.9936, 0.2629, 0.8802], ["O", 0.3817, 0.7124, 0.6724], ["O", 0.0931, 0.6877, 0.6845], ["Si", 0.3966, 0.7158, 0.8686], ["O", 0.3431, 0.1548, 0.8362], ["O", 0.7878, 0.9269, 0.8205], ["O", 0.2532, 0.0955, 0.5856], ["Si", 0.5688, 0.3535, 0.6204], ["O", 0.1293, 0.3761, 0.854], ["Nb", 0.0955, 0.1322, 0.9414], ["O", 0.15, 0.6825, 0.9216], ["O", 0.6086, 0.6883, 0.9176], ["Si", 0.2758, 0.0002, 0.9416], ["O", 0.4826, 0.035, 0.5906], ["Si", 0.66, 0.8018, 0.8924], ["O", 0.8122, 0.1723, 0.9643], ["Nb", 0.4235, 0.5585, 0.6175], ["O", 0.5455, 0.7209, 0.8694], ["O", 0.7435, 0.1388, 0.6788], ["O", 0.3062, 0.7807, 0.7234], ["O", 0.0379, 0.5391, 0.5911], ["Si", 0.1691, 0.6847, 0.9527], ["O", 0.1236, 0.5222, 0.7602], ["Si", 0.2572, 0.474, 0.8339], ["O", 0.1615, 0.6848, 0.6346], ["O", 0.4082, 0.1923, 0.741], ["O", 0.8476, 0.8916, 0.6401], ["O", 0.3806, 0.9938, 0.9206], ["Nb", 0.343, 0.0242, 0.6136], ["O", 0.6402, 0.3064, 0.6428], ["Nb", 0.7063, 0.279, 0.8417], ["O", 0.7695, 0.0393, 0.7268], ["O", 0.203, 0.8506, 0.9614], ["O", 0.4873, 0.3975, 0.7878], ["O", 0.1762, 0.2944, 0.9629], ["O", 0.1587, 0.3166, 0.5909], ["O", 0.0852, 0.132, 0.6441], ["O", 0.0739, 0.6151, 0.8063], ["O", 0.0102, 0.1648, 0.9144], ["Nb", 0.4757, 0.3318, 0.8263], ["O", 0.9807, 0.2723, 0.7414], ["Nb", 0.0116, 0.649, 0.8397], ["O", 0.4183, 0.8687, 0.8737], ["O", 0.0103, 0.0421, 0.5936], ["Nb", 0.6588, 0.1375, 0.6454], ["O", 0.6459, 0.7674, 0.5952], ["O", 0.0579, 0.4178, 0.906], ["O", 0.4402, 0.0463, 0.6429], ["Nb", 0.1705, 0.1829, 0.6106], ["O", 0.0717, 0.6156, 0.8728], ["O", 0.4381, 0.4746, 0.5874], ["Si", 0.8881, 0.1098, 0.7496], ["O", 0.3956, 0.2375, 0.6207], ["O", 0.1701, 0.4798, 0.7117], ["Nb", 0.2215, 0.9831, 0.8158], ["Nb", 0.897, 0.9156, 0.8474], ["O", 0.8779, 0.7465, 0.7483], ["O", 0.8617, 0.4554, 0.8371], ["Si", 0.673, 0.1735, 0.9537], ["Si", 0.5439, 0.8078, 0.6624], ["O", 0.1752, 0.927, 0.7296], ["O", 0.6481, 0.9359, 0.9017], ["O", 0.3737, 0.428, 0.835], ["O", 0.9911, 0.0456, 0.7505], ["O", 0.0229, 0.581, 0.967], ["O", 0.9732, 0.9984, 0.9648], ["O", 0.8188, 0.0903, 0.7784], ["O", 0.3199, 0.6388, 0.8415], ["O", 0.5631, 0.6941, 0.6441], ["O", 0.8785, 0.6685, 0.6425], ["O", 0.5727, 0.1475, 0.8696], ["Si", 0.4389, 0.8984, 0.7845], ["Si", 0.7335, 0.0238, 0.8054], ["O", 0.6359, 0.3591, 0.5917], ["O", 0.9026, 0.7317, 0.8421], ["O", 0.2999, 0.6712, 0.9638], ["O", 0.6519, 0.8156, 0.9646], ["O", 0.0382, 0.9059, 0.6731], ["Si", 0.1326, 0.4088, 0.7414], ["Nb", 0.0311, 0.8967, 0.7543], ["O", 0.3006, 0.6163, 0.8926], ["O", 0.5988, 0.261, 0.8119], ["O", 0.3238, 0.7345, 0.7835]]}, "definitions": "The barrier for holes is the channel's valence edge less the insulator's, and that for electrons is the insulator's conduction edge less the channel's. By our own rule, the glass's valence edge passes over one filled level for every 20 anions, which in oxides usually puts it 0.2 to 0.7 eV under the highest, and with nitrogen can put it further. Its conduction edge passes over up to as many empty levels that are spread over fewer than ten atoms.", "run_times": ["r²SCAN and HSE06 on the channel's crystal (4 atoms): 11 s on 16 vCPUs (Intel Xeon).", "melt, quench and vibrations of the glass with PET-MAD, 6 runs (104 atoms): 958 to 1,610 s each on 4 vCPUs (AMD EPYC, Intel Xeon).", "r²SCAN relaxation of the glass in the DFT code, 6 runs (104 atoms): 196 to 941 s each on 16 vCPUs (AMD EPYC, Intel Xeon).", "levels of the glass in the DFT code, once with HSE06 and twice with dielectric-dependent PBE0, 6 runs (104 atoms): 243 to 630 s each on 16 vCPUs (AMD EPYC, Intel Xeon).", "melt and quench of the insulator on the channel with PET-MAD, 10 runs (294 atoms): 771 to 1,895 s each on 16 vCPUs (AMD EPYC, Intel Xeon).", "r²SCAN relaxation of the stack in the DFT code, 10 runs (384 atoms): 396 to 852 s each on 16 vCPUs (AMD EPYC, Intel Xeon)."]}